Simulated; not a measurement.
{"material": "amorphous SiO₂/largely crystalline HfO₂ with an oxide layer of 50% In and 50% Ti", "family": "dipole layers between amorphous silica and largely crystalline hafnia", "design": {"dopant": "In", "codopant": "Ti", "share": 50}, "added_cations_1e14_per_cm2": {"In": 3.63, "Ti": 3.63}, "method": "Learned potentials made this structure. NEP89 quenched the two films, and PET-MAD relaxed them, and then, with every mass set to 25 u, melted the middle of the stack at 5000 K, held it at 3200 K for 4.5 ps, cooled it to 1400 K in 9 ps and then to 100 K, and relaxed it. r²SCAN at 500 eV (PAW, Γ point, dipole correction) then relaxed it for up to 12 steps, towards 0.12 eV/Å. Atoms tagged 0 stayed where the potentials put them, and those tagged 2 moved as one body. The undoped stacks' and crystalline oxides' values were calculated beforehand in the DFT code, with the same PAW files. A threshold shift is the vacuum step of a blank, which is the same stack with a layer of HfO₂, less this stack's.", "check_against_measurements": "This method missed its check: for six elements, differences between mean shifts were 0.32 V off, where 0.25 was allowed and predicting no change gives 0.44. That supports a large change's direction, and not its size. The other quantities are unchecked. No measured shift was compared for In. Measured with Ti alone, in other stacks: about +0.25 V for 1 nm of its oxide (Maeng et al., Applied Physics Letters 96, 082905, 2010).", "limits": "There is no silicon channel, gate metal or fixed charge, and the layer was put at the interface by hand. The potentials have no explicit long-range electrostatics. PET-MAD's energies favour large dipoles more than r²SCAN's do, so it probably exaggerates differences between layers. The slab's free faces can set its gap. The melt's height is fixed by an assumed volume for each oxide, which the added thickness mostly repeats.", "note": "This is one small glass. Its step scatters from glass to glass by 0.6 to 1.2 V, depending on the layer, so only the mean of many is a prediction. A state's shares are as the DFT code divides it among the atoms, and another division would give other shares.", "zero_of_the_shifts": "The blank only adds HfO₂ to HfO₂, which should shift nothing, yet its vacuum step lies 0.26 ± 0.05 V from that of the stack with no layer, for an unknown cause. So the zero of these shifts is unsure by about that much, and those from the blank were mostly more negative than the measured ones. This layer's mean shift is negative from the blank and positive from the stack with no layer, so the calculation doesn't show which way it moves a threshold.", "threshold_shift_of_all_cells_V": {"mean": -0.048, "standard_error": 0.059, "cells": 126, "mean_from_the_stack_with_no_layer": 0.223}, "r2SCAN": {"vacuum_step_hafnia_less_silica_eV": -1.606, "slab_gap_eV": 3.293, "highest_filled_state_shares": {"O": 0.95, "Si": 0.03, "Hf": 0.01, "Ti": 0.0, "In": 0.01}, "lowest_empty_state_shares": {"O": 0.38, "Si": 0.01, "Hf": 0.04, "Ti": 0.32, "In": 0.25}, "threshold_shift_V": 0.218, "largest_force_left_eV_per_angstrom": 0.12, "dopants": {"In": {"effective_coordination_number": 4.36, "oxygen_bond_angstrom": 2.121, "share_of_its_oxygens_on_Si": 0.53, "share_of_its_oxygens_on_Hf": 0.4}, "Ti": {"effective_coordination_number": 4.35, "oxygen_bond_angstrom": 1.873, "share_of_its_oxygens_on_Si": 0.25, "share_of_its_oxygens_on_Hf": 0.5}}, "Si_O_Si_bridges": 44, "oxygens_on_one_Si": 9, "O_O_bonds": 0}, "structure_from_the_learned_potentials": {"cell_angstrom": [10.5, 10.5, 29.0], "elements": "O O O Si O O Si Si O O O O O O Si O O Si Si O O O Si O O Si Si Si Si O O O Si Si O O O O O O O O O Si O Si O O O O O O Si Si Si O Si O Si O Si O O Si O Si Si O O O O O O O Hf O O O Hf O O O Hf O O O O Hf Hf Hf O Hf Hf Hf O Hf Hf O Hf O Hf Hf O O O Hf Hf O O O O O Hf O O O Hf O O O Hf Hf O Hf O Hf Hf O O O O O O O O O Hf O O O O O O O Ti Ti O In Ti O O In O O O O O In O Ti O O In O O O", "tags": "0010101110110011100001100000111101010111100011001100110001111111000011002121222112111212221121211121112122122111121222122221211111122211222212121111111111111111111111", "positions_angstrom": [[1.993, 1.491, 8.888], [4.124, 2.274, 7.491], [2.044, 9.677, 12.173], [9.264, 4.665, 5.966], [8.78, 8.659, 9.776], [5.684, 2.677, 5.459], [5.105, 9.873, 9.488], [1.741, 4.568, 10.416], [8.277, 0.439, 10.567], [8.797, 4.752, 7.521], [7.265, 8.391, 12.088], [1.044, 5.665, 9.476], [2.145, 7.383, 7.951], [10.11, 0.345, 8.643], [7.073, 5.13, 10.939], [10.1, 9.654, 11.892], [2.986, 3.695, 9.807], [0.971, 0.713, 7.88], [4.201, 2.12, 5.885], [4.209, 0.537, 5.523], [8.827, 8.846, 5.976], [5.094, 3.033, 11.585], [8.751, 10.176, 9.217], [0.707, 1.694, 6.597], [6.186, 9.282, 5.956], [2.077, 8.446, 6.718], [9.853, 7.606, 6.286], [4.667, 9.713, 6.344], [5.404, 1.493, 11.639], [4.434, 8.572, 12.738], [8.295, 4.272, 11.66], [6.732, 4.437, 9.465], [0.854, 7.152, 8.915], [9.457, 3.285, 11.036], [7.365, 2.613, 7.59], [5.862, 5.591, 11.887], [4.688, 10.034, 7.932], [3.792, 9.481, 10.351], [1.05, 7.394, 12.679], [0.921, 8.175, 10.169], [4.149, 0.704, 12.404], [10.065, 7.369, 7.912], [2.804, 2.816, 5.312], [7.881, 3.848, 8.508], [5.566, 0.798, 10.158], [9.11, 0.441, 12.001], [1.689, 9.894, 7.323], [1.978, 3.761, 7.589], [0.465, 5.068, 13.588], [7.753, 6.496, 10.389], [3.549, 8.567, 6.043], [7.71, 10.076, 7.979], [3.606, 9.727, 11.944], [1.69, 5.957, 13.09], [2.926, 2.761, 8.458], [8.186, 3.61, 5.293], [1.425, 3.113, 6.204], [6.16, 8.658, 9.724], [7.154, 0.76, 14.163], [8.617, 0.254, 13.53], [7.464, 8.061, 10.499], [9.651, 1.965, 11.945], [6.651, 1.171, 12.614], [0.866, 8.696, 11.706], [9.304, 6.249, 5.55], [7.235, 2.443, 5.968], [7.643, 9.903, 6.369], [7.726, 0.898, 5.677], [8.989, 3.125, 9.492], [0.508, 3.757, 11.008], [0.268, 4.088, 5.633], [0.856, 7.983, 5.734], [8.292, 4.815, 23.654], [9.463, 8.317, 20.022], [1.748, 3.062, 23.278], [8.117, 4.554, 15.457], [8.29, 1.316, 23.65], [0.276, 10.063, 21.893], [9.663, 8.312, 22.179], [1.04, 2.816, 18.663], [1.65, 6.55, 18.006], [0.274, 3.064, 21.891], [5.412, 8.64, 18.248], [9.438, 4.682, 19.923], [6.46, 2.929, 18.224], [2.999, 10.07, 21.695], [4.236, 8.446, 20.063], [1.748, 10.063, 23.28], [1.749, 6.562, 23.274], [6.999, 6.563, 23.282], [1.234, 8.872, 16.559], [0.426, 4.919, 18.376], [4.415, 8.315, 22.177], [10.36, 1.351, 17.85], [3.043, 8.315, 23.646], [8.108, 9.864, 19.555], [8.136, 6.485, 19.521], [6.935, 8.102, 19.595], [6.995, 3.062, 23.279], [8.613, 7.22, 15.511], [8.032, 3.179, 19.549], [0.423, 8.27, 18.282], [0.6, 1.314, 23.706], [3.156, 10.359, 14.813], [3.043, 4.812, 23.645], [9.662, 1.313, 22.179], [7.203, 2.95, 16.321], [5.851, 8.317, 23.707], [5.524, 3.062, 21.889], [3.505, 4.081, 17.768], [9.279, 9.787, 17.79], [6.879, 4.832, 19.935], [2.872, 10.04, 19.614], [3.001, 6.565, 21.69], [4.545, 6.688, 18.216], [5.527, 6.565, 21.892], [4.41, 1.312, 22.179], [0.602, 4.816, 23.704], [3.732, 1.384, 19.963], [8.25, 10.063, 21.695], [6.998, 10.063, 23.279], [9.66, 4.814, 22.179], [8.293, 8.313, 23.652], [2.857, 3.207, 19.519], [0.602, 8.31, 23.705], [2.969, 6.602, 19.542], [5.464, 4.844, 18.321], [3.473, 1.685, 16.456], [0.844, 1.069, 16.237], [1.722, 4.925, 19.915], [9.674, 6.579, 18.137], [8.249, 6.563, 21.696], [0.277, 6.562, 21.885], [5.85, 4.813, 23.703], [8.965, 2.964, 17.689], [6.59, 10.304, 18.394], [4.414, 4.813, 22.175], [5.849, 1.312, 23.705], [2.996, 3.059, 21.692], [3.041, 1.315, 23.654], [4.228, 4.752, 20.063], [8.246, 3.067, 21.695], [1.742, 8.27, 19.808], [5.529, 10.064, 21.886], [6.054, 8.223, 13.418], [6.969, 6.19, 15.903], [9.018, 1.286, 19.854], [8.006, 9.337, 16.136], [2.279, 10.36, 16.388], [2.963, 5.805, 14.126], [5.972, 1.861, 14.898], [2.788, 4.32, 15.797], [7.164, 5.928, 17.789], [1.145, 0.023, 18.743], [3.508, 3.191, 14.197], [6.528, 9.719, 14.503], [7.974, 1.021, 15.739], [4.354, 4.536, 12.763], [6.03, 6.713, 14.393], [4.056, 1.494, 14.857], [2.457, 5.297, 11.732], [6.433, 8.052, 16.64], [9.887, 5.598, 15.182], [5.753, 4.55, 16.234], [0.78, 4.584, 16.386], [3.675, 9.698, 17.776]]}, "structure_after_r2SCAN": {"cell_angstrom": [10.5, 10.5, 29.0], "elements": "O O O Si O O Si Si O O O O O O Si O O Si Si O O O Si O O Si Si Si Si O O O Si Si O O O O O O O O O Si O Si O O O O O O Si Si Si O Si O Si O Si O O Si O Si Si O O O O O O O Hf O O O Hf O O O Hf O O O O Hf Hf Hf O Hf Hf Hf O Hf Hf O Hf O Hf Hf O O O Hf Hf O O O O O Hf O O O Hf O O O Hf Hf O Hf O Hf Hf O O O O O O O O O Hf O O O O O O O Ti Ti O In Ti O O In O O O O O In O Ti O O In O O O", "tags": "0010101110110011100001100000111101010111100011001100110001111111000011002121222112111212221121211121112122122111121222122221211111122211222212121111111111111111111111", "positions_angstrom": [[1.993, 1.491, 8.888], [4.124, 2.274, 7.491], [1.961, 9.959, 11.903], [9.264, 4.665, 5.966], [8.75, 8.659, 9.792], [5.684, 2.677, 5.459], [5.143, 9.825, 9.45], [1.703, 4.556, 10.388], [8.278, 0.441, 10.557], [8.797, 4.752, 7.521], [7.046, 8.464, 12.016], [0.971, 5.66, 9.482], [2.145, 7.383, 7.951], [10.11, 0.345, 8.643], [7.098, 5.112, 10.954], [10.03, 9.623, 11.943], [2.968, 3.714, 9.788], [0.971, 0.713, 7.88], [4.201, 2.12, 5.885], [4.209, 0.537, 5.523], [8.827, 8.846, 5.976], [4.97, 3.006, 11.396], [8.751, 10.172, 9.213], [0.707, 1.694, 6.597], [6.186, 9.282, 5.956], [2.077, 8.446, 6.718], [9.853, 7.606, 6.286], [4.667, 9.713, 6.344], [5.435, 1.518, 11.535], [4.148, 8.538, 12.688], [8.309, 4.246, 11.679], [6.754, 4.472, 9.462], [0.854, 7.152, 8.915], [9.452, 3.238, 11.053], [7.365, 2.613, 7.59], [5.864, 5.508, 11.888], [4.688, 10.034, 7.932], [3.823, 9.473, 10.3], [1.246, 7.597, 12.642], [0.892, 8.213, 10.132], [4.268, 0.662, 12.37], [10.065, 7.369, 7.912], [2.804, 2.816, 5.312], [7.881, 3.848, 8.508], [5.651, 0.732, 10.118], [9.036, 0.406, 12.022], [1.689, 9.894, 7.323], [1.978, 3.761, 7.589], [0.374, 5.268, 13.309], [7.791, 6.498, 10.484], [3.549, 8.567, 6.043], [7.71, 10.076, 7.979], [3.536, 9.788, 11.854], [1.699, 6.086, 12.973], [2.926, 2.761, 8.458], [8.186, 3.61, 5.293], [1.425, 3.113, 6.204], [6.147, 8.558, 9.598], [6.972, 0.86, 14.054], [8.417, 0.084, 13.502], [7.42, 8.048, 10.477], [9.593, 1.932, 12.021], [6.734, 1.414, 12.506], [0.867, 8.814, 11.633], [9.304, 6.249, 5.55], [7.235, 2.443, 5.968], [7.643, 9.903, 6.369], [7.726, 0.898, 5.677], [8.967, 3.102, 9.51], [0.521, 3.67, 10.988], [0.268, 4.088, 5.633], [0.856, 7.983, 5.734], [7.991, 4.844, 23.346], [9.178, 8.345, 19.714], [1.447, 3.092, 22.97], [7.9, 4.68, 15.181], [7.989, 1.345, 23.342], [-0.024, 10.093, 21.584], [9.362, 8.342, 21.871], [0.784, 2.827, 18.357], [1.371, 6.575, 17.697], [-0.026, 3.094, 21.583], [5.173, 8.688, 17.924], [9.17, 4.73, 19.641], [6.218, 2.994, 17.931], [2.699, 10.1, 21.387], [3.962, 8.478, 19.747], [1.448, 10.093, 22.972], [1.448, 6.591, 22.966], [6.699, 6.592, 22.974], [0.871, 8.893, 16.243], [0.137, 4.923, 18.068], [4.114, 8.344, 21.868], [10.072, 1.388, 17.539], [2.742, 8.345, 23.338], [7.797, 9.914, 19.251], [7.874, 6.533, 19.23], [6.665, 8.127, 19.277], [6.695, 3.092, 22.97], [8.419, 7.272, 15.097], [7.762, 3.231, 19.263], [0.136, 8.289, 17.997], [0.299, 1.344, 23.398], [2.848, 10.383, 14.513], [2.742, 4.842, 23.336], [9.362, 1.343, 21.871], [6.982, 3.078, 16.059], [5.551, 8.346, 23.398], [5.224, 3.092, 21.58], [3.278, 4.07, 17.482], [8.963, 9.847, 17.48], [6.606, 4.882, 19.66], [2.603, 10.063, 19.288], [2.7, 6.594, 21.382], [4.282, 6.723, 17.905], [5.226, 6.594, 21.584], [4.109, 1.342, 21.87], [0.301, 4.845, 23.396], [3.442, 1.403, 19.666], [7.95, 10.093, 21.387], [6.697, 10.093, 22.97], [9.36, 4.843, 21.871], [7.992, 8.343, 23.344], [2.577, 3.222, 19.222], [0.301, 8.34, 23.397], [2.691, 6.637, 19.224], [5.198, 4.89, 18.048], [3.195, 1.614, 16.241], [0.548, 1.087, 15.928], [1.448, 4.949, 19.588], [9.393, 6.603, 17.816], [7.948, 6.593, 21.388], [-0.024, 6.592, 21.576], [5.55, 4.843, 23.395], [8.748, 3.097, 17.43], [6.174, 10.406, 18.317], [4.113, 4.842, 21.866], [5.548, 1.342, 23.397], [2.695, 3.088, 21.383], [2.741, 1.344, 23.346], [3.949, 4.783, 19.76], [7.946, 3.096, 21.386], [1.466, 8.302, 19.5], [5.228, 10.094, 21.578], [5.804, 8.318, 13.331], [6.752, 6.267, 15.66], [8.743, 1.327, 19.545], [8.029, 9.31, 15.645], [1.97, 10.365, 16.081], [2.898, 5.838, 14.057], [5.725, 1.936, 14.719], [2.561, 4.35, 15.561], [6.901, 5.96, 17.516], [0.861, 0.055, 18.431], [3.271, 3.165, 13.987], [6.225, 9.87, 14.349], [7.811, 1.209, 15.522], [4.29, 4.48, 12.646], [5.722, 6.789, 14.234], [3.825, 1.485, 14.648], [2.446, 5.352, 11.649], [6.37, 8.172, 16.401], [9.694, 5.639, 14.864], [5.513, 4.637, 15.94], [0.539, 4.584, 16.088], [3.369, 9.661, 17.446]]}, "run_times": ["melt and quench of 2 cells with the learned potential PET-MAD, 64 runs (166 atoms): 2,006 to 6,057 s each on 4 vCPUs (AMD EPYC, Intel Xeon).", "r²SCAN relaxation, 127 runs (166 atoms): 87 to 971 s each on 16 vCPUs (AMD EPYC, Intel Xeon).", "HSE06 single point, 4 runs (166 atoms): 554 to 1,938 s each on 16 vCPUs (AMD EPYC, Intel Xeon)."]}